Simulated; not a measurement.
{"formula": "Ba2SnAs2", "space_group": "P2_1/c", "property": "orbital make-up of the electronic states", "method": {"name": "r²SCAN+rVV10, with Löwdin's projections of the states", "program": "our DFT code", "known_error": "In our tests on 61 crystals, our DFT code and VASP agreed within 0.05 eV on a centre and 1 point on a share nine times in ten, but another choice of orbitals often changes a share by 10 to 60% of itself, and typically moves a centre by 0.1 eV, or by 0.3 for an early metal's d and 0.7 for a metal's p."}, "notes": ["Our DFT code projects the states on free atoms' orbitals, made orthogonal by Löwdin's method, and our own script averages over energy, so counts and shares are approximate.", "A shell's centre is the mean energy of the middle 80% of its filled states, over all its element's atoms, and its marks are the means around their 10% and 90% points. Its count includes its share of the bonds, so a formally empty shell has one too.", "Energies are from the valence-band top, and states are counted down to −17 eV. A shell may have gaps between its marks, so its centre is a mean and needn't be a level. Weight in a distant band can pull a mark far out, and the centre too.", "The shares of the highest filled and the lowest empty state are means over any states that are degenerate with them. Those within 0.3 eV can differ, since a flatter band nearby can outweigh that state.", "The rest of the states lies in shells that aren't named, such as most elements' outer s, or in no orbital, as between the atoms. Most metals' empty p shells aren't projected on, so their neighbours' counts and shares take in part of that weight.", "The empty d shell of Ba is projected on for the shares, and not for the counts.", "The d shell of Ba is wide enough to take in part of the neighbours' states, so its weight in the filled states can be too high.", "These states are calculated without spin–orbit coupling, which would split Ba 5p and Sn 5p."], "caution": "The crystal's structure or ground state is in some doubt; see the notes after the results.", "structure": {"cell": {"a": 8.941, "b": 9.79, "c": 7.849, "beta": 105.09}, "sites": [["Ba", "4e", 0.0084, 0.1351, 0.2575], ["Ba", "4e", 0.4569, 0.6584, 0.0883], ["Sn", "4e", 0.3481, 0.0544, 0.9885], ["As", "4e", 0.2203, 0.6134, 0.6629], ["As", "4e", 0.2428, 0.1144, 0.6567]], "relaxed_in": "r²SCAN+rVV10", "starting_structure": "a calculated one from the Open Quantum Materials Database"}, "values": {"filled_shells": {"Ba 5p": {"electrons_per_atom": 6.0, "centre_eV": -13.28, "lower_mark_eV": -13.7, "upper_mark_eV": -12.7}, "Sn 5s": {"electrons_per_atom": 1.5, "centre_eV": -7.25, "lower_mark_eV": -10.7, "upper_mark_eV": -3.3}, "Sn 5p": {"electrons_per_atom": 2.7, "centre_eV": null, "lower_mark_eV": null, "upper_mark_eV": -0.8}, "As 4s": {"electrons_per_atom": 1.7, "centre_eV": -9.78, "lower_mark_eV": -11.1, "upper_mark_eV": -6.4}, "As 4p": {"electrons_per_atom": 4.4, "centre_eV": -1.55, "lower_mark_eV": -3.9, "upper_mark_eV": -0.6}}, "shares_within_0.3_eV_of_the_valence_band_top_percent": {"As 4p": 52, "Ba 5d": 25, "Sn 5p": 14, "Sn 5s": 6, "As 4s": 1, "the rest": 4}, "shares_within_0.3_eV_of_the_conduction_band_bottom_percent": {"As 4p": 32, "Sn 5p": 32, "Ba 5d": 22, "Sn 5s": 4, "As 4s": 4, "the rest": 6}, "shares_of_the_highest_filled_state_percent": {"As 4p": 53, "Ba 5d": 24, "Sn 5p": 10, "Sn 5s": 8, "the rest": 4}, "shares_of_the_lowest_empty_state_percent": {"Sn 5p": 32, "As 4p": 31, "Ba 5d": 21, "Sn 5s": 5, "As 4s": 4, "the rest": 7}}, "ground_state": {"method": "r²SCAN+rVV10", "program": "our DFT code", "energy_above_hull_meV_per_atom": 12, "magnetic_order": "none"}, "notes_on_the_results": {"notes": ["Part of Sn 5p lies far down, among the s bands, which pull its lower mark down to −9.9 eV, and can pull its centre too, which comes out at −3.13 eV, so neither is given as a value.", "The highest energy at which Ba 5p holds most of the states is −12.97 eV, and the next band begins 1.95 eV above that.", "The remaining notes are on the crystal's structure and ground state.", "At its size, the gap in r²SCAN+rVV10 is typically 20 to 40% too narrow, by our tests, and can be under half the real one."]}, "run_times": {"this_property": ["Our DFT code, r²SCAN+rVV10 single point with density of states, 2 runs (20 atoms, 48 k-points, 336-point k-mesh for the density of states): 1.7 to 1.9 min each on 16 vCPUs (AMD EPYC).", "Of these, the runs added for the analysis of the shells (methods run: r²SCAN+rVV10) used 31 vCPU-minutes.", "Of these, the runs added for the analysis of the band edges (methods run: r²SCAN+rVV10) used 27 vCPU-minutes.", "A calculation may also rest on runs that weren't added for it."]}}